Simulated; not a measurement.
{"formula": "SmNiGe2", "space_group": "Cmcm", "property": "relaxed structure and formation energy", "method": {"name": "r²SCAN", "program": "our DFT code", "known_error": "On compounds of trivalent lanthanides with 4f in the core in our tests, it missed measured volumes by 1.5% and five formation enthalpies by 0.1 eV per atom on average. Its competing phases and elements may have used one too. Put on one zero, their energies agreed within 0.13 meV per atom in nine of ten, but about one magnetic run in fifty ended in another state."}, "notes": ["A learned potential took the relaxation's first steps, and DFT finished it. No distortion of lower symmetry was looked for, except any that an order of spins or orbitals brings, so the crystal may be unstable against one.", "The hull is built from a list of measured and predicted phases of these elements, in the same method. Most of those were relaxed by a learned potential and then loosely by DFT, which in a few left the potential's cell as it was.", "The states at the Fermi level are averaged over about 0.1 eV.", "A label such as Ge1 counts that element's sites, in the structure's order.", "Sm is calculated as trivalent, with its 4f electrons held in the core, so their moment and levels are left out. Its PAW file is pslibrary's, regenerated with an added f projector that was set by agreement with VASP.", "Holding 4f in the core leaves false steps in formation energy from one lanthanide to the next. The energy above the hull mostly cancels these steps. A frozen 4f shell overstates the lanthanides' contraction. In our r²SCAN tests against measured cells, insulators' volumes were typically 2% too large with Pr or Nd and 1 to 2% too small with Dy to Tm, against 0.5% too large with Y, La or Lu."], "caution": "Some of these results are doubtful; see the notes after them.", "values": {"formation_energy_eV_per_atom": -0.788, "energy_above_hull_meV_per_atom": 0, "band_gap_eV": 0.0, "states_at_fermi_level_per_eV_per_atom": 0.41, "unenhanced_sommerfeld_coefficient_mJ_per_K2_per_mol_of_atoms": 0.96, "density_g_per_cm3": 8.13, "volume_Å3_per_atom": 18.09, "magnetic_order_without_4f_moments": "none", "dimensions_of_bonding": 3, "is_polar": false, "nearest_neighbours_Å": {"Ni–Ge": 2.31, "Sm–Ge": 3.14}, "neighbours": {"Sm": "10 Ge (2 at 3.14, 6 at 3.15 and 2 at 3.26 Å) and 4 Ni at 3.19 Å", "Ni": "5 Ge (1 at 2.31, 2 at 2.37 and 2 at 2.39 Å) and 4 Sm at 3.19 Å", "Ge1": "1 Ni at 2.31 Å, 2 Ge at 2.52 Å and 6 Sm (4 at 3.15 and 2 at 3.26 Å)", "Ge2": "4 Ni (2 at 2.37 and 2 at 2.39 Å), 4 Ge at 2.95 Å and 4 Sm (2 at 3.14 and 2 at 3.15 Å)"}, "shortest_distances_of_other_pairs_Å": {"Ni–Ni": 3.74}, "lowest_mixture_of_other_formulas": [{"formula": "Sm4Ni3Ge8", "space_group": "Pmm2", "share_of_atoms": 0.75, "formation_energy_eV_per_atom": -0.771, "structure_is_from": "the Materials Project"}, {"formula": "SmNi2Ge2", "space_group": "I4/mmm", "share_of_atoms": 0.25, "formation_energy_eV_per_atom": -0.727, "structure_is_from": "the Materials Project"}], "energy_above_that_mixture_meV_per_atom": -28}, "structure": {"cell": {"a": 4.175, "b": 16.635, "c": 4.168}, "sites": [["Sm", "4c", 0, 0.1084, 0.25], ["Ni", "4c", 0, 0.319, 0.25], ["Ge", "4c", 0, 0.4576, 0.25], ["Ge", "4c", 0, 0.7494, 0.25]], "relaxed_in": "r²SCAN", "before_relaxation": {"source": "a calculated one from the Materials Project", "space_group": "Cmcm", "cell": {"a": 4.191, "b": 16.624, "c": 4.157}, "sites": [["Sm", "4c", 0, 0.1084, 0.25], ["Ni", "4c", 0, 0.3188, 0.25], ["Ge", "4c", 0, 0.4573, 0.25], ["Ge", "4c", 0, 0.7497, 0.25]]}}, "notes_on_the_results": {"notes": ["The formation energy is relative to rhombohedral Sm, ferromagnetic fcc Ni and diamond Ge.", "Learned potentials relaxed some other structures of this formula and put them higher, and DFT didn't calculate them, so one may still be lower. The nearest is in space group Immm, and is estimated to lie about 55 meV per atom higher.", "The relaxed crystal is itself among the listed phases, one from the Materials Project, and the Materials Project or the COD lists a sample in its space group.", "No lower state came from starting with parallel or opposed spins."]}, "run_times": {"relaxation_and_ground_state": ["The learned potential PET-OMat, first guess at the structure, which DFT may not use (8 atoms): 8 s on 4 vCPUs (Intel Xeon).", "Our DFT code, r²SCAN single point, 8 runs (8 atoms): from 11 s (280 k-points, light settings) to 26 s (280 k-points, spin-polarised, light settings) on 4 vCPUs (AMD EPYC), summing to 2.4 min.", "Our DFT code, r²SCAN single point, 4 runs (16 atoms, spin-polarised, light settings): from 15 s to 25 s (both of those: 144 k-points) on 16 vCPUs (AMD EPYC), summing to 77 s.", "Our DFT code, r²SCAN relaxation, 2 runs (8 atoms, 5 steps): 12 s (280 k-points) and 13 s (576 k-points) on 16 vCPUs (AMD EPYC).", "Our DFT code, r²SCAN single point with band energies (8 atoms, 320 k-points, bands at 258 k-points): 9 s on 16 vCPUs (AMD EPYC).", "Together these used 40 vCPU-minutes."]}}